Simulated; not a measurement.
{"material": "amorphous SiO₂/largely crystalline HfO₂ with an oxide layer of Be, at 10.9×10¹⁴ cations/cm²", "family": "thinner and thicker dipole layers between amorphous silica and largely crystalline hafnia", "design": {"dopant": "Be", "codopant": null, "share": 50, "cations": 12}, "added_cations_1e14_per_cm2": {"Be": 10.88}, "method": "Learned potentials made this structure. NEP89 quenched the two films, and PET-MAD relaxed them, and then, with every mass set to 25 u, melted the middle of the stack at 5000 K, held it at 3200 K for 4.5 ps, cooled it to 1400 K in 9 ps and then to 100 K, and relaxed it. r²SCAN at 500 eV (PAW, Γ point, dipole correction) then relaxed it for up to 12 steps, towards 0.12 eV/Å. Atoms tagged 0 stayed where the potentials put them, and those tagged 2 moved as one body. The undoped stacks' and crystalline oxides' values were calculated beforehand in the DFT code, with the same PAW files. A threshold shift is the vacuum step of a blank, which is the same stack with a layer of HfO₂, less this stack's. The blank's layer has as many cations as this one. What HSE06 adds to the blank is taken from a blank with eight. No cell was tested for whether bonds still join the silica to the hafnia.", "check_against_measurements": "At this dose the method failed its check. With La, Al and Y, mean shifts from the blank were 0.37 V off, where predicting no shift gives 0.29, though the three came out in the measured order. From the stack with no layer, which wasn't the check's zero, they were 0.20 V off. The measured values were interpolated or scaled from other doses, and the other elements and quantities are unchecked at this one. No measured shift was compared for Be.", "limits": "There is no silicon channel, gate metal or fixed charge, and the layer was put at the interface by hand. The potentials have no explicit long-range electrostatics. PET-MAD's energies favour large dipoles more than r²SCAN's do, so it probably exaggerates differences between layers. The slab's free faces can set its gap. The melt's height is fixed by an assumed volume for each oxide, which the added thickness mostly repeats.", "note": "This is one small glass. Its step scatters from glass to glass by 0.6 to 1.2 V, depending on the layer, so only the mean of many is a prediction. A state's shares are as the DFT code divides it among the atoms, and another division would give other shares.", "zero_of_the_shifts": "The blank only adds HfO₂ to HfO₂, which should shift nothing, yet its vacuum step lies 0.41 ± 0.05 V from that of the stack with no layer, for an unknown cause. So the zero of these shifts is unsure by about that much, and those from the blank were mostly more negative than the measured ones. This layer's mean shift is negative from the blank and positive from the stack with no layer, so the calculation doesn't show which way it moves a threshold.", "threshold_shift_of_all_cells_V": {"mean": -0.054, "standard_error": 0.084, "cells": 128, "mean_from_the_stack_with_no_layer": 0.356}, "r2SCAN": {"vacuum_step_hafnia_less_silica_eV": -0.437, "slab_gap_eV": 4.343, "highest_filled_state_shares": {"O": 0.95, "Si": 0.0, "Hf": 0.05, "Be": 0.0}, "lowest_empty_state_shares": {"O": 0.38, "Si": 0.0, "Hf": 0.62, "Be": 0.0}, "threshold_shift_V": -1.367, "largest_force_left_eV_per_angstrom": 0.07, "dopants": {"Be": {"effective_coordination_number": 3.26, "oxygen_bond_angstrom": 1.586, "share_of_its_oxygens_on_Si": 0.57, "share_of_its_oxygens_on_Hf": 0.6}}, "Si_O_Si_bridges": 38, "oxygens_on_one_Si": 20, "O_O_bonds": 0}, "structure_from_the_learned_potentials": {"cell_angstrom": [10.5, 10.5, 28.0], "elements": "O O Si O O O O Si O O O Si O O O Si O Si Si O O O O O O O Si O Si Si O O O Si O O Si O Si O Si O O O O Si O O Si O Si O O O O Si O O Si O O Si Si O O Si Si O Si Si O O O O Hf O O O O O O O O O Hf Hf O Hf Hf O O Hf O Hf O O O Hf O Hf Hf O O O O O O Hf Hf O O O Hf Hf O O Hf O Hf O O Hf O O O Hf O O O O Hf Hf O Hf O O O Hf O O O O Hf Hf O O Be O Be O O O Be Be Be Be Be Be Be O O O Be Be O O O Be", "tags": "100010011000011001001011001001101010111110011001111100111000010011110011221211122212221211122112112121212221221112121211222212211112221121112121111111111111111111111111", "positions_angstrom": [[4.737, 8.61, 10.567], [10.329, 9.98, 5.511], [3.38, 1.358, 6.214], [6.757, 5.049, 8.408], [0.559, 7.312, 14.284], [6.169, 8.656, 5.71], [4.841, 9.188, 7.893], [1.857, 8.674, 10.469], [2.179, 3.757, 12.334], [3.032, 5.545, 5.286], [8.821, 7.913, 5.587], [7.364, 7.682, 6.254], [7.902, 3.769, 6.439], [7.137, 7.912, 10.582], [3.178, 2.103, 10.575], [0.332, 0.782, 6.329], [10.494, 8.426, 7.619], [4.132, 2.073, 9.246], [10.331, 9.633, 8.708], [9.469, 2.91, 8.435], [9.18, 6.755, 9.758], [4.723, 3.605, 9.035], [5.26, 6.056, 10.339], [4.942, 0.669, 9.735], [10.488, 4.592, 6.731], [1.016, 7.548, 5.32], [10.238, 3.486, 9.734], [3.54, 8.05, 5.948], [9.413, 3.357, 6.874], [5.703, 7.434, 11.117], [7.447, 4.224, 12.926], [0.295, 0.471, 7.933], [9.233, 4.21, 10.81], [10.304, 8.426, 5.989], [1.615, 7.125, 10.334], [1.853, 0.997, 5.893], [0.016, 8.711, 14.918], [5.657, 7.359, 12.779], [1.864, 2.447, 11.524], [3.399, 1.701, 18.484], [8.865, 1.977, 14.414], [9.912, 2.078, 6.007], [6.963, 6.157, 5.95], [6.41, 3.791, 10.813], [0.826, 4.594, 9.21], [3.625, 4.202, 6.052], [1.872, 6.428, 7.451], [0.515, 9.533, 10.18], [8.182, 7.94, 9.33], [2.799, 9.52, 9.435], [5.782, 4.684, 9.64], [0.849, 9.91, 14.131], [3.558, 1.579, 7.821], [3.666, 2.724, 5.362], [1.867, 1.124, 12.52], [4.406, 9.631, 9.365], [2.217, 8.976, 12.097], [4.324, 0.111, 5.747], [2.386, 6.914, 5.967], [5.187, 4.408, 6.419], [7.48, 7.823, 7.854], [7.832, 9.756, 15.26], [4.714, 9.126, 6.292], [2.556, 3.998, 7.275], [8.98, 8.89, 14.51], [10.245, 5.926, 13.899], [5.963, 3.794, 12.384], [0.568, 2.377, 10.559], [6.7, 4.818, 6.796], [1.29, 4.928, 7.687], [4.791, 4.779, 12.857], [8.782, 9.467, 9.194], [6.596, 5.763, 22.65], [1.346, 8.517, 20.889], [3.038, 3.393, 17.51], [1.338, 5.789, 20.698], [3.394, 7.979, 14.491], [5.027, 9.336, 17.155], [8.58, 4.975, 16.886], [4.85, 8.519, 20.878], [4.849, 0.544, 20.693], [6.597, 0.513, 22.645], [7.851, 0.714, 14.544], [3.094, 5.764, 22.644], [10.099, 9.637, 21.187], [8.345, 1.8, 22.282], [2.291, 2.923, 15.583], [8.345, 7.049, 22.28], [1.584, 0.552, 18.554], [2.335, 7.36, 17.717], [2.84, 4.628, 19.05], [4.846, 1.802, 22.276], [4.845, 3.267, 20.887], [4.906, 0.25, 18.582], [6.894, 4.574, 18.907], [10.096, 8.202, 22.714], [6.504, 8.82, 15.024], [1.854, 1.096, 15.075], [6.594, 8.204, 22.702], [4.373, 0.781, 12.597], [4.846, 7.054, 22.271], [0.399, 4.626, 14.599], [6.594, 2.954, 22.711], [8.702, 2.396, 17.772], [1.342, 3.264, 20.887], [10.093, 5.76, 22.65], [8.352, 8.514, 20.889], [8.164, 0.572, 18.471], [10.091, 4.384, 21.18], [10.093, 2.952, 22.707], [7.39, 7.17, 17.117], [10.064, 7.283, 18.554], [8.41, 6.044, 18.595], [3.093, 4.385, 21.18], [6.348, 1.624, 17.998], [3.1, 8.203, 22.701], [3.318, 8.475, 16.495], [10.1, 0.511, 22.659], [10.106, 3.459, 16.766], [2.238, 10.439, 16.647], [3.094, 2.953, 22.707], [3.099, 9.636, 21.176], [8.352, 0.538, 20.702], [4.847, 5.789, 20.694], [10.168, 10.025, 18.817], [1.344, 1.8, 22.279], [3.101, 0.512, 22.644], [2.598, 6.338, 12.557], [4.837, 7.056, 16.347], [6.669, 9.852, 19.144], [6.804, 3.512, 17.243], [6.596, 4.385, 21.181], [8.343, 3.26, 20.887], [1.343, 7.051, 22.278], [10.264, 1.818, 15.302], [8.175, 3.236, 15.245], [8.344, 5.788, 20.698], [1.288, 5.952, 18.592], [5.671, 9.958, 12.735], [3.096, 9.762, 19.083], [1.342, 0.542, 20.698], [10.064, 4.699, 18.96], [6.603, 9.636, 21.176], [4.759, 6.19, 14.555], [0.241, 8.773, 16.472], [8.145, 9.987, 16.822], [8.647, 3.516, 12.137], [6.518, 5.28, 15.267], [1.424, 10.147, 12.727], [1.342, 4.762, 16.906], [10.403, 5.993, 12.215], [9.198, 2.347, 12.893], [7.769, 6.114, 15.945], [10.219, 8.67, 17.892], [2.604, 7.726, 13.195], [9.506, 5.828, 10.887], [5.945, 8.747, 13.545], [1.829, 4.489, 15.276], [1.416, 6.313, 11.601], [0.946, 2.281, 17.823], [4.874, 3.654, 16.924], [3.623, 0.605, 14.358], [6.061, 8.034, 16.652], [3.075, 4.864, 13.004], [3.138, 5.116, 14.687], [8.715, 5.959, 14.453], [5.536, 2.298, 12.752], [7.709, 4.623, 14.421]]}, "structure_after_r2SCAN": {"cell_angstrom": [10.5, 10.5, 28.0], "elements": "O O Si O O O O Si O O O Si O O O Si O Si Si O O O O O O O Si O Si Si O O O Si O O Si O Si O Si O O O O Si O O Si O Si O O O O Si O O Si O O Si Si O O Si Si O Si Si O O O O Hf O O O O O O O O O Hf Hf O Hf Hf O O Hf O Hf O O O Hf O Hf Hf O O O O O O Hf Hf O O O Hf Hf O O Hf O Hf O O Hf O O O Hf O O O O Hf Hf O Hf O O O Hf O O O O Hf Hf O O Be O Be O O O Be Be Be Be Be Be Be O O O Be Be O O O Be", "tags": "100010011000011001001011001001101010111110011001111100111000010011110011221211122212221211122112112121212221221112121211222212211112221121112121111111111111111111111111", "positions_angstrom": [[4.809, 8.618, 10.48], [10.329, 9.98, 5.511], [3.38, 1.358, 6.214], [6.757, 5.049, 8.408], [0.835, 7.566, 13.968], [6.169, 8.656, 5.71], [4.841, 9.188, 7.893], [1.973, 8.83, 10.44], [2.432, 3.958, 12.15], [3.032, 5.545, 5.286], [8.821, 7.913, 5.587], [7.364, 7.682, 6.254], [7.902, 3.769, 6.439], [7.223, 7.878, 10.555], [3.346, 2.051, 10.61], [0.332, 0.782, 6.329], [10.494, 8.426, 7.619], [4.221, 2.058, 9.213], [10.331, 9.633, 8.708], [9.469, 2.91, 8.435], [9.31, 6.831, 9.64], [4.723, 3.605, 9.035], [5.305, 6.069, 10.329], [5.136, 0.726, 9.618], [10.488, 4.592, 6.731], [1.016, 7.548, 5.32], [10.294, 3.505, 9.702], [3.54, 8.05, 5.948], [9.413, 3.357, 6.874], [5.766, 7.464, 11.067], [7.608, 4.463, 12.79], [0.295, 0.471, 7.933], [9.307, 4.324, 10.702], [10.304, 8.426, 5.989], [1.874, 7.279, 10.182], [1.853, 0.997, 5.893], [0.229, 8.898, 14.737], [5.795, 7.533, 12.724], [2.023, 2.599, 11.476], [3.78, 2.033, 18.18], [9.108, 2.261, 14.29], [9.912, 2.078, 6.007], [6.963, 6.157, 5.95], [6.445, 3.764, 10.782], [0.852, 4.652, 9.208], [3.625, 4.202, 6.052], [1.872, 6.428, 7.451], [0.558, 9.555, 10.144], [8.233, 7.96, 9.293], [2.898, 9.788, 9.497], [5.792, 4.681, 9.64], [1.02, 10.159, 14.06], [3.558, 1.579, 7.821], [3.666, 2.724, 5.362], [2.003, 1.356, 12.561], [4.5, 9.712, 9.355], [2.288, 9.138, 12.051], [4.324, 0.111, 5.747], [2.386, 6.914, 5.967], [5.187, 4.408, 6.419], [7.48, 7.823, 7.854], [8.106, 10.026, 15.031], [4.714, 9.126, 6.292], [2.556, 3.998, 7.275], [9.204, 9.08, 14.296], [10.516, 6.132, 13.669], [6.121, 3.93, 12.378], [0.725, 2.461, 10.507], [6.7, 4.818, 6.796], [1.29, 4.928, 7.687], [4.987, 4.97, 12.783], [8.782, 9.505, 9.176], [7.007, 6.13, 22.416], [1.757, 8.884, 20.655], [3.408, 3.744, 17.262], [1.749, 6.156, 20.464], [3.553, 8.184, 14.393], [5.382, 9.702, 16.928], [8.955, 5.344, 16.651], [5.261, 8.886, 20.644], [5.26, 0.91, 20.459], [7.008, 0.88, 22.411], [8.132, 0.965, 14.288], [3.505, 6.131, 22.41], [10.51, 10.004, 20.953], [8.756, 2.166, 22.048], [2.559, 3.184, 15.376], [8.756, 7.415, 22.046], [1.969, 0.906, 18.369], [2.676, 7.742, 17.574], [3.236, 4.973, 18.808], [5.257, 2.168, 22.042], [5.256, 3.634, 20.653], [5.308, 0.61, 18.352], [7.274, 4.938, 18.679], [10.507, 8.568, 22.48], [6.752, 9.129, 14.806], [2.023, 1.362, 14.964], [7.005, 8.571, 22.468], [4.526, 1.02, 12.571], [5.257, 7.42, 22.037], [0.659, 4.88, 14.449], [7.005, 3.321, 22.477], [9.053, 2.76, 17.603], [1.753, 3.631, 20.653], [10.504, 6.126, 22.416], [8.763, 8.88, 20.655], [8.55, 0.905, 18.227], [10.502, 4.75, 20.946], [10.504, 3.319, 22.473], [7.736, 7.529, 16.889], [10.433, 7.612, 18.466], [8.773, 6.402, 18.371], [3.504, 4.752, 20.946], [6.727, 1.967, 17.738], [3.51, 8.57, 22.467], [3.639, 8.835, 16.332], [10.51, 0.878, 22.425], [10.459, 3.82, 16.652], [2.391, 10.655, 16.496], [3.504, 3.32, 22.473], [3.51, 10.003, 20.942], [8.763, 0.905, 20.468], [5.258, 6.155, 20.46], [10.549, 10.351, 18.569], [1.755, 2.167, 22.045], [3.512, 0.879, 22.41], [2.803, 6.519, 12.435], [5.15, 7.388, 16.2], [7.07, 10.207, 18.908], [7.151, 3.861, 17.015], [7.007, 4.752, 20.947], [8.754, 3.627, 20.653], [1.754, 7.417, 22.044], [10.492, 2.116, 15.181], [8.364, 3.511, 15.076], [8.754, 6.155, 20.464], [1.665, 6.289, 18.385], [5.762, 10.138, 12.505], [3.503, 10.129, 18.856], [1.752, 0.908, 20.464], [10.439, 5.018, 18.703], [7.014, 10.003, 20.942], [4.994, 6.447, 14.47], [0.459, 8.832, 16.276], [8.486, 10.336, 16.564], [8.776, 3.725, 12.042], [6.829, 5.608, 15.127], [1.604, 10.352, 12.682], [1.703, 5.108, 16.698], [10.673, 6.093, 11.997], [9.465, 2.644, 12.779], [8.083, 6.444, 15.752], [10.593, 8.954, 17.735], [2.607, 7.848, 13.202], [9.714, 5.911, 10.736], [6.12, 8.984, 13.37], [2.09, 4.746, 15.116], [1.69, 6.425, 11.414], [1.31, 2.616, 17.627], [5.225, 3.986, 16.647], [3.807, 0.729, 14.31], [6.377, 8.367, 16.452], [3.315, 5.08, 12.894], [3.376, 5.376, 14.566], [8.989, 6.219, 14.191], [5.736, 2.48, 12.921], [7.956, 4.918, 14.254]]}, "run_times": ["melt and quench of 2 cells with the learned potential PET-MAD, 64 runs (168 atoms): 2,757 to 4,748 s each on 4 vCPUs (AMD EPYC, Intel Xeon).", "r²SCAN relaxation, 128 runs (168 atoms): 110 to 756 s each on 16 vCPUs (AMD EPYC, Intel Xeon).", "HSE06 single point, 4 runs (168 atoms): 396 to 638 s each on 16 vCPUs (AMD EPYC, Intel Xeon)."]}